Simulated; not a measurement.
{"formula": "MgFeRh4Zn2", "space_group": "P4/mmm", "property": "altermagnetism and spin splitting", "method": {"name": "r²SCAN", "program": "dft", "known_error": "Its classing of a given order agreed with a second analysis for all 137 antiferromagnets in our tests, so it is as sure as the calculated order and structure."}, "notes": ["The remaining notes are on the crystal's structure and ground state.", "r²SCAN puts the magnetic metals Cr, Fe and Co too low in energy beside many of their compounds, so one that has been made can seem unstable, most of all where that element is among its competing phases.", "r²SCAN can give a metal moments that are too large, or that the real one lacks, and can choose the wrong order."], "caution": "The crystal's structure or ground state is in some doubt; see the notes after the results.", "structure": {"cell": {"a": 4.252, "c": 6.005}, "sites": [["Mg", "1a", 0, 0, 0], ["Fe", "1d", 0.5, 0.5, 0.5], ["Rh", "4i", 0, 0.5, 0.2581], ["Zn", "1b", 0, 0, 0.5], ["Zn", "1c", 0.5, 0.5, 0]], "relaxed_in": "r²SCAN", "starting_structure": "a calculated one from the Open Quantum Materials Database"}, "values": {"is_altermagnet": false, "largest_spin_moment_within_a_sphere_μB": 3.39}, "ground_state": {"method": "r²SCAN", "program": "dft", "energy_above_hull_meV_per_atom": 6, "magnetic_order": "antiferromagnetic"}, "notes_on_the_results": {"notes": ["In the calculated order, spins are opposed in 1/4 of the Fe–Fe pairs at 4.25 Å and in 2/3 at 6.01 Å. The real crystal's pattern can be another.", "It isn't an altermagnet, since a translation takes one spin's atoms to the other's, which makes the two spins' bands the same at every k-point. None of the orders that were searched is one.", "The remaining notes are on the crystal's structure and ground state.", "In its magnetic order, a distortion shifts atoms by up to 0.02 Å, which is averaged out in the structure that is given."]}}